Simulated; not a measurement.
{"formula": "La3BiO7", "space_group": "Cmcm", "property": "electronic permittivity and Born charges", "method": {"name": "HSE06 perturbation theory, with the ions held, on the structure from r²SCAN", "program": "dft", "known_error": "In our tests of HSE06 on 19 crystals without moments, the electronic permittivity was typically 2% from the measured one, and at worst 35% too low."}, "notes": ["The indices and the reflectance, at normal incidence, hold well below the gap and above the vibrations, and the polarisability is by Clausius and Mossotti's relation. A single permittivity is a mean over directions, and the single index and the reflectance follow from the mean electronic permittivity. The principal indices are listed lowest first, and the birefringence is their spread.", "Tensors have x along a and y in the plane of a and b, and a Born tensor is that of the atom at its site's listed position, with a row for each direction of the field. An element's sites are numbered in the structure's order.", "The structure's stability wasn't tested in HSE06.", "The values leave out spin–orbit coupling.", "The remaining notes are on the crystal's structure and ground state.", "The gap in r²SCAN is typically 20 to 30% too narrow, by our tests."], "structure": {"cell": {"a": 11.244, "b": 7.741, "c": 7.941}, "sites": [["La", "4a", 0, 0, 0], ["La", "8g", 0.229, 0.2903, 0.25], ["Bi", "4b", 0, 0.5, 0], ["O", "4c", 0, 0.4086, 0.25], ["O", "8g", 0.1312, 0.021, 0.25], ["O", "16h", 0.1284, 0.3075, 0.535]], "relaxed_in": "r²SCAN", "starting_structure": "a guess, made by putting other elements into another crystal's structure, and relaxing or resizing it with learned potentials"}, "values": {"electronic_permittivity": 4.26, "refractive_index": 2.06, "principal_refractive_indices": [2.044, 2.073, 2.076], "birefringence": 0.032, "reflectance_below_the_gap": 0.121, "electronic_polarisability_Å3_per_formula_unit": 21.5, "electronic_permittivity_tensor": [[4.3, 0, 0], [0, 4.18, 0], [0, 0, 4.31]], "born_charges_e": [{"site": "La1", "mean": 4.12, "tensor": [[3.73, 0, 0], [0, 3.95, 0.07], [0, 0.27, 4.67]]}, {"site": "La2", "mean": 4.18, "tensor": [[4.63, 0.42, 0], [0.11, 3.91, 0], [0, 0, 4.01]]}, {"site": "Bi", "mean": 4.96, "tensor": [[4.61, 0, 0], [0, 4.89, -0.03], [0, -0.85, 5.39]]}, {"site": "O1", "mean": -2.41, "tensor": [[-2.06, 0, 0], [0, -1.59, 0], [0, 0, -3.58]]}, {"site": "O2", "mean": -2.77, "tensor": [[-2.77, -0.09, 0], [0.09, -2.98, 0], [0, 0, -2.57]]}, {"site": "O3", "mean": -2.37, "tensor": [[-2.5, 0.53, -0.18], [0.54, -2.28, 0.1], [-0.3, 0.15, -2.34]]}]}, "ground_state": {"method": "r²SCAN", "program": "dft", "energy_above_hull_meV_per_atom": 10, "magnetic_order": "none"}, "notes_on_the_results": {"notes": ["The remaining notes are on the crystal's structure and ground state.", "The crystal lies 10 meV per atom above another structure of this formula, one from Alexandria in space group Cmcm too but with its atoms arranged differently."]}, "run_times": {"this_property": ["HSE06 single point (22 atoms, 16 k-points): 22 s on 16 vCPUs (AMD EPYC).", "HSE06 DFPT permittivity and Born charges with their ground state (22 atoms, 16 k-points): 13 min on 16 vCPUs (AMD EPYC).", "Together these used 3.6 vCPU-hours."]}}